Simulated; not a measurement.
{"formula": "K2Hg(CN)4", "space_group": "Fd-3m", "property": "relaxed structure and ground state", "method": {"name": "revPBE+D3", "program": "dft", "in_general": "The crystal is relaxed with density functional theory in a plane-wave PAW code, using revPBE+D3, with spin. That is revPBE, a GGA functional, with the D3(BJ) correction for dispersion forces. DFT starts from a learned potential's guess (PET-MAD or PET-OMat) where that lies near the starting structure, and from the starting structure too where the guess goes far. A few collinear magnetic orders are tried wherever a moment survives, and the relaxation keeps the starting symmetry unless such an order lowers it. All this is at 0 K, for perfectly ordered crystals, without zero-point energy, spin–orbit coupling or a Hubbard U."}, "structure": {"origin_choice": 2, "cell": {"a": 12.989}, "sites": [["K", "16c", 0, 0, 0], ["Hg", "8b", 0.375, 0.375, 0.375], ["C", "32e", 0.2773, 0.2773, 0.2773], ["N", "32e", 0.2252, 0.2252, 0.2252]], "relaxed_in": "revPBE+D3", "starting_structure": "a calculated one from the Materials Project", "before_relaxation": {"space_group": "Fd-3m", "origin_choice": 2, "cell": {"a": 13.026}, "sites": [["K", "16c", 0, 0, 0], ["Hg", "8b", 0.375, 0.375, 0.375], ["C", "32e", 0.2771, 0.2771, 0.2771], ["N", "32e", 0.2251, 0.2251, 0.2251]]}}, "values": {"volume_Å3_per_atom": 24.9, "density_g_per_cm3": 2.32, "formation_energy_eV_per_atom": 0.053, "band_gap_eV": 5.92, "least_direct_gap_eV": 5.99, "magnetic_order": "none"}, "notes_on_the_results": {"notes": ["Relaxed K₂Hg(CN)₄: space group Fd-3m, 22 atoms in the primitive cell, 24.90 Å³ per atom, 2.32 g/cm³", "Neighbours: K has 6 N at 2.96 Å [KN₆ octahedron, angles 77 to 103°]. Hg has 4 C at 2.20 Å [HgC₄ tetrahedron]. C has 1 N at 1.17 Å and 1 Hg at 2.20 Å (N–C–Hg 180°). N has 1 C at 1.17 Å and 3 K at 2.96 Å.", "Formation energy: 0.053 eV per atom, from bcc K (space group Im-3m), bcc Hg (space group Im-3m; revPBE+D3 puts this form 12 meV per atom lower than α-Hg), graphite (space group P6_3/mmc) and N₂ molecules.", "Magnetism: no moments survive from a start with parallel spins.", "Band gap (revPBE+D3): 5.92 eV, indirect, from X to Γ. The least direct gap is 5.99 eV, at X."]}, "run_times": {"this_calculation": ["The learned potential PET-MAD, first guess at the structure, which DFT may not use (22 atoms): 12 s on 4 vCPUs (Intel Xeon).", "revPBE+D3 single point, 2 runs (22 atoms): 7 s (4×4×4 k-mesh) and 8 s (16 k-points, spin-polarised) on 4 vCPUs (AMD EPYC).", "revPBE+D3 relaxation (22 atoms, 16 k-points, 6 steps): 9 s on 4 vCPUs (AMD EPYC).", "revPBE+D3 single point with band energies, 2 runs (22 atoms, 16 k-points): 10 s (bands at 18 k-points) and 12 s (bands at 22 k-points) on 4 vCPUs (AMD EPYC).", "s-dftd3, D3 dispersion energies at several volumes (22 atoms): 1 s on 4 vCPUs (Intel Xeon).", "Together these used 3.9 vCPU-minutes."]}}